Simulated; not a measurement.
{"formula": "Sc4C2BiAs", "space_group": "P-6m2", "property": "relaxed structure and formation energy", "method": {"name": "r²SCAN", "program": "dft", "known_error": "On compounds other than oxides and halides in our tests, it missed measured formation enthalpies by 0.06 eV per atom and volumes by 1.6% on average. Its competing phases and elements may have used any of our builds. Put on one zero, their energies agreed within 0.13 meV per atom in nine of ten, but about one magnetic run in fifty ended in another state."}, "notes": ["A learned potential took the relaxation's first steps, and DFT finished it. No distortion of lower symmetry was looked for, except any that an order of spins or orbitals brings, so the crystal may be unstable against one.", "The values with spin–orbit coupling rest on a further run, with no atom moved. All the others leave it out.", "The hull is built from a list of measured and predicted phases of these elements, in the same method. Most of those were relaxed by a learned potential and then loosely by DFT, which in a few left the potential's cell as it was.", "In our tests the cohesive energies of 22 transition metals missed by 0.4 eV per atom on average, and a compound carries its elements' errors in proportion.", "Without spin–orbit coupling, which lowers free atoms of Tl, Pb, Bi and Po, the cohesive energy is too high.", "The states at the Fermi level are averaged over about 0.1 eV.", "A label such as Sc1 counts that element's sites, in the structure's order.", "Our list of phases has no other structure of this formula, so none was compared."], "structure": {"cell": {"a": 3.447, "c": 13.735}, "sites": [["Sc", "2g", 0, 0, 0.3607], ["Sc", "2h", "1/3", "2/3", 0.185], ["C", "2i", "2/3", "1/3", 0.2655], ["Bi", "1a", 0, 0, 0], ["As", "1d", "1/3", "2/3", 0.5]], "relaxed_in": "r²SCAN", "before_relaxation": {"source": "a calculated one from the Open Quantum Materials Database", "space_group": "P-6m2", "cell": {"a": 3.427, "c": 13.877}, "sites": [["Sc", "2g", 0, 0, 0.3565], ["Sc", "2h", "1/3", "2/3", 0.1826], ["C", "2i", "2/3", "1/3", 0.2639], ["Bi", "1a", 0, 0, 0], ["As", "1d", "1/3", "2/3", 0.5]]}}, "values": {"formation_energy_eV_per_atom": -0.893, "energy_above_hull_meV_per_atom": 47, "cohesive_energy_eV_per_atom": 5.45, "band_gap_eV": 0.0, "states_at_fermi_level_per_eV_per_atom": 0.26, "unenhanced_sommerfeld_coefficient_mJ_per_K2_per_mol_of_atoms": 0.61, "density_g_per_cm3": 5.73, "volume_Å3_per_atom": 17.66, "magnetic_order": "none", "formation_energy_with_spin_orbit_eV_per_atom": -0.885, "band_gap_with_spin_orbit_eV": 0.0, "states_at_fermi_level_with_spin_orbit_per_eV_per_atom": 0.27, "dimensions_of_bonding": 3, "is_polar": false, "nearest_neighbours_Å": {"Sc–C": 2.28, "Sc–As": 2.76, "Sc–Bi": 3.23}, "neighbours": {"Sc1": "3 C at 2.38 Å, 3 As at 2.76 Å and 9 Sc (3 at 3.13 and 6 at 3.45 Å) [ScC₃As₃ octahedron, angles 77 to 95°]", "Sc2": "3 C at 2.28 Å, 9 Sc (3 at 3.13 and 6 at 3.45 Å) and 3 Bi at 3.23 Å", "C": "6 Sc (3 at 2.28 and 3 at 2.38 Å)", "Bi": "6 Sc at 3.23 Å and 6 Bi at 3.45 Å [anticuboctahedron]", "As": "6 Sc at 2.76 Å"}, "lowest_mixture_of_other_formulas": [{"formula": "Sc2CBi", "space_group": "P6_3/mmc", "share_of_atoms": 0.5, "formation_energy_eV_per_atom": -0.779, "structure_is_from": "OQMD"}, {"formula": "ScAs", "space_group": "Fm-3m", "share_of_atoms": 0.208, "formation_energy_eV_per_atom": -1.593, "structure_is_from": "the Materials Project"}, {"formula": "Sc3C4", "space_group": "P4/mnc", "share_of_atoms": 0.146, "formation_energy_eV_per_atom": -0.554, "structure_is_from": "the Materials Project"}, {"formula": "Sc4C2As", "space_group": "Cmcm", "share_of_atoms": 0.146, "formation_energy_eV_per_atom": -0.945, "structure_is_from": "OQMD"}], "energy_above_that_mixture_meV_per_atom": 47}, "notes_on_the_results": {"notes": ["Through its 3 C and 3 As, Sc1 shares a face with 1 Sc, edges with 9 Sc, and corners with 9 Sc (Sc–C/As–Sc 138 to 176°). Through its 3 C, Sc2 shares edges with 3 Sc, and corners with 9 Sc (Sc–C–Sc 98 to 176°). That count leaves out Bi.", "The formation energy is relative to hcp Sc (ferromagnetic in r²SCAN, unlike the real metal; the moments lower that metal by about 40 meV per Sc atom), graphite, rhombohedral Bi and black As (not its usual form).", "No lower state came from starting with parallel or opposed spins."]}, "run_times": {"relaxation_and_ground_state": ["The learned potential PET-MAD, first guess at the structure, which DFT may not use (8 atoms): 8 s on 4 vCPUs (AMD EPYC).", "r²SCAN single point, 8 runs: from 7 s (8 atoms, 300 k-points, light settings) to 24 s (16 atoms, 200 k-points, spin-polarised, light settings) on 4 vCPUs, summing to 93 s.", "r²SCAN single point, 2 runs (16 atoms, spin-polarised, light settings): 13 s (150 k-points) and 24 s (200 k-points) on 16 vCPUs (AMD EPYC).", "r²SCAN relaxation (8 atoms, 363 k-points, 6 steps): 19 s on 4 vCPUs (AMD EPYC).", "r²SCAN single point with band energies (8 atoms, 432 k-points, bands at 144 k-points): 21 s on 4 vCPUs (AMD EPYC).", "r²SCAN single point with density of states (8 atoms, 243 k-points, 1,944-point k-mesh for the density of states): 14 s on 4 vCPUs (AMD EPYC).", "r²SCAN+SOC single point with density of states (8 atoms, 243 k-points, 1,944-point k-mesh for the density of states): 22 s on 16 vCPUs (AMD EPYC).", "Together these used 26 vCPU-minutes."]}}